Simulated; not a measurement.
{"formula": "TiVCP", "space_group": "P-6m2", "property": "Bader charges", "method": {"name": "r²SCAN, with Bader's analysis of the density", "program": "our DFT code", "known_error": "In our tests on over 100 crystals, our DFT code's and VASP's mean charges of an element differed by 0.01 e in the median, and by about 0.3 e at most, in perchlorates, where our DFT code's match a calculation with all the electrons."}, "notes": ["Sites are numbered by element in the order of the structure's list, and are given only where an element's atoms differ by 0.05 e or more.", "A Bader charge is not an oxidation state: in a salt it's usually smaller, and in an alloy it also counts how the atoms share the space.", "Our own script averages the atoms' charges, and gives any maximum of the density on a bond between two like atoms of a non-metal or metalloid to those atoms.", "Electrons between the atoms, as in an electride, count as an atom's unless the density has a maximum there."], "structure": {"cell": {"a": 3.124, "c": 11.11}, "sites": [["Ti", "2g", 0, 0, 0.3455], ["V", "2h", "1/3", "2/3", 0.1445], ["C", "2i", "2/3", "1/3", 0.2419], ["P", "1a", 0, 0, 0], ["P", "1d", "1/3", "2/3", 0.5]], "relaxed_in": "r²SCAN", "starting_structure": "a calculated one from the Open Quantum Materials Database"}, "values": {"mean_charges_e": {"Ti": 1.62, "V": 1.4, "C": -1.82, "P": -1.2}, "charges_of_unlike_sites_e": {"P1": -1.1, "P2": -1.29}, "mean_basin_volumes_Å3": {"Ti": 8.4, "V": 8.5, "C": 12.2, "P": 17.9}}, "ground_state": {"method": "r²SCAN", "program": "our DFT code", "energy_above_hull_meV_per_atom": 0, "magnetic_order": "none"}, "run_times": {"this_property": ["Our DFT code, r²SCAN single point with Bader charges (8 atoms, 1,280 k-points): 18 s on 4 vCPUs (AMD EPYC)."]}}